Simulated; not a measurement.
{"formula": "Ta5Mn", "space_group": "P4/mmm", "property": "surface energy and work function", "of": {"face": "(1 0 0)", "termination": "half a plane of Ta, with Ta2Mn at 1.59 Å beneath it as cut"}, "method": {"name": "r²SCAN on a slab", "program": "dft", "known_error": "In our r²SCAN tests, work functions were 0.2 eV too low on average and up to 0.7 (37 faces of 16 crystals), and five elements' mean surface energies within 21% of measurement; compounds' are untested."}, "notes": ["The slab has no spin, so any moment that Mn would take up at the face is left out.", "The surface stress is rough: in our test on one face of a metal, it went from 0.8 to 1.9 N/m with the mesh and the thickness.", "The cut leaves half of one plane on each side, and a face that ends in a whole plane can have very different values.", "The cut breaks 44.2 Ta–Ta (2.83 to 3.18 Å) and 12.6 Ta–Mn (2.70 Å) bonds per nm², for the two new faces together.", "The slab is bare and stoichiometric. A learned potential (PET-OMat) chose its cut and starting positions, from which r²SCAN relaxed it. A reconstruction may have been missed, and no other thickness was tried.", "The values leave out spin–orbit coupling."], "values": {"surface_energy_J_per_m2": 3.01, "work_function_eV": 3.45, "tensile_surface_stress_averaged_over_directions_N_per_m": 3.4, "outer_atoms_move_out_from_slab_middle_A": {"Ta": {"least": -0.36, "greatest": -0.06}}}, "structure": {"cell": {"a": 3.18, "c": 9.949}, "sites": [["Ta", "1a", 0, 0, 0], ["Ta", "2g", 0, 0, 0.3507], ["Ta", "2h", 0.5, 0.5, 0.1721], ["Mn", "1d", 0.5, 0.5, 0.5]], "relaxed_in": "r²SCAN", "starting_structure": "a calculated one from the Alexandria database", "slab": {"atoms": 60, "thickness_A": 15.9, "surface_cell": {"a": 3.18, "b": 19.9, "gamma": 90.0}}}, "ground_state": {"method": "r²SCAN", "program": "dft", "energy_above_hull_meV_per_atom": 52, "magnetic_order": "none"}, "notes_on_the_results": {"notes": ["Another cut of this face gives 2.99 J/m², as the mean of its two sides."]}, "run_times": {"this_property": ["The learned potential PET-OMat, first guess at the structure, which DFT may not use (6 atoms): 12 s on 4 vCPUs (AMD EPYC).", "The learned potential PET-OMat, screening and relaxations of candidate slabs, 3 runs (at most 112 atoms): from 20 s (1 face) to 3.1 min (14 faces) on 16 vCPUs (AMD EPYC), summing to 4.5 min.", "r²SCAN relaxation in a fixed cell, 6 runs (cell with vacuum): from 18 s (12 atoms, 144 k-points, 4 steps) to 2.5 min (60 atoms, 24 k-points, 6 steps) on 16 vCPUs (Intel Xeon), summing to 6.3 min.", "r²SCAN single point, 6 runs: from 15 s (12 atoms, 1,071 k-points) to 2.5 min (60 atoms, 51 k-points, cell with vacuum) on 16 vCPUs, summing to 6.1 min.", "r²SCAN single point, 5 runs: from 33 s (6 atoms, 2,023 k-points) to 96 s (6 atoms, 2,262 k-points) on 4 vCPUs (Intel Xeon), summing to 5.1 min.", "Together these used 4.9 vCPU-hours.", "These runs were for 6 cuts of its faces together."]}}